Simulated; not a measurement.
{"formula": "Bi2MgO4", "space_group": "C2/m", "property": "Seebeck coefficient against doping and temperature", "of": {"carriers": "holes"}, "method": {"name": "Boltzmann equation at a constant relaxation time, on HSE06's bands with spin–orbit coupling, as our own script fitted them to its levels and r²SCAN's", "program": "The DFT code and BoltzTraP2 26.3.1", "known_error": "In our only tests with gaps over 1 eV in r²SCAN, on three oxides and TiCoSb, whose gaps reach 2.2 eV, it fell short of all 14 measured coefficients, typically by a third."}, "notes": ["BoltzTraP2 interpolated the bands from 363 k-points that symmetry leaves distinct, and misses further points near the edges by about 1 meV.", "Each mass is that of one parabolic band with as many holes and the same conductivity or Seebeck coefficient.", "The values without an axis are for grains of all orientations side by side. In so low a symmetry the axes are the conductivity's principal ones, which are found anew at each doping and temperature.", "While one sign of carrier conducts, the coefficient depends on how the relaxation time changes with energy, and not on its length. The second set of values has scattering in proportion to the density of states, which in doped crystals missed measurements by more, nearly always falling short, and sometimes had the wrong sign.", "Doping only moves the Fermi level in the static crystal's bands, which is crude at 10²¹ per cm³. Phonon drag and polarons are left out, and whether the crystal can be so doped or so heated isn't calculated."], "caution": "Some of these results are doubtful; see the notes after them.", "values": {"net_doping_per_cm3": [1e+18, 1e+19, 1e+20, 1e+21], "seebeck_coefficient_microvolt_per_K": {"300 K": [625, 427, 235, 79], "600 K": [720, 521, 325, 149], "900 K": [780, 582, 385, 200]}, "seebeck_coefficient_with_scattering_by_density_of_states_microvolt_per_K": {"300 K": [568, 370, 181, 30], "600 K": [655, 456, 261, 84], "900 K": [712, 514, 317, 134]}, "seebeck_coefficient_by_axis_microvolt_per_K": {"best conducting": {"300 K": [626, 428, 236, 80], "600 K": [714, 516, 320, 137], "900 K": [766, 568, 370, 182]}, "second": {"300 K": [608, 410, 216, 106], "600 K": [699, 501, 306, 184], "900 K": [817, 619, 422, 232]}, "third": {"300 K": [649, 451, 259, 44], "600 K": [758, 560, 364, 143], "900 K": [782, 583, 388, 212]}}, "conductivity_over_relaxation_time_1e18_per_ohm_m_s": {"300 K": [0.018, 0.18, 1.8, 15], "600 K": [0.015, 0.15, 1.4, 12], "900 K": [0.012, 0.12, 1.2, 11]}, "conductivity_over_relaxation_time_by_axis_1e18_per_ohm_m_s": {"best conducting": {"300 K": [0.033, 0.33, 3.3, 27], "600 K": [0.027, 0.27, 2.6, 22], "900 K": [0.021, 0.21, 2.1, 18]}, "second": {"300 K": [0.013, 0.13, 1.3, 8.6], "600 K": [0.009, 0.09, 0.87, 8.3], "900 K": [0.0081, 0.081, 0.81, 8.0]}, "third": {"300 K": [0.0079, 0.079, 0.81, 7.7], "600 K": [0.0083, 0.083, 0.83, 6.5], "900 K": [0.007, 0.07, 0.69, 6.0]}}, "fermi_level_below_the_valence_band_top_eV": {"300 K": [-0.12, -0.06, 0.0, 0.11], "600 K": [-0.31, -0.19, -0.07, 0.08], "900 K": [-0.52, -0.34, -0.16, 0.04]}, "conductivity_mass_in_electron_masses": {"300 K": [1.5, 1.5, 1.6, 1.9], "600 K": [1.9, 1.9, 2.0, 2.3], "900 K": [2.3, 2.3, 2.4, 2.6]}, "seebeck_mass_in_electron_masses": {"300 K": [2.8, 2.8, 2.8, 2.7], "600 K": [2.9, 2.9, 2.9, 3.0], "900 K": [3.1, 3.1, 3.1, 3.2]}, "highest_power_factor_over_relaxation_time_1e10_W_per_m_K2_s": {"300 K": 12, "600 K": 27, "900 K": 43}, "doping_at_that_power_factor_per_cm3": {"300 K": 3e+20, "600 K": 9e+20, "900 K": 1e+21}, "seebeck_coefficient_at_that_power_factor_microvolt_per_K": {"300 K": 148, "600 K": 154, "900 K": 200}, "gap_of_these_bands_eV": 3.15}, "structure": {"cell": {"a": 10.306, "b": 3.365, "c": 6.701, "beta": 115.17}, "sites": [["Bi", "4i", 0.2051, 0, 0.2265], ["Mg", "2c", 0, 0, 0.5], ["O", "4i", 0.1679, 0, 0.8056], ["O", "4i", 0.3779, 0, 0.5502]], "relaxed_in": "r²SCAN", "starting_structure": "a calculated one from the Materials Project"}, "ground_state": {"method": "r²SCAN", "program": "dft", "energy_above_hull_meV_per_atom": 49, "magnetic_order": "none"}, "notes_on_the_results": {"notes": ["The bands are r²SCAN's, corrected by a fit to HSE06's own levels at 65 k-points. Near the edges the fit misses a point that is left out of it by about 3 meV, on average.", "The bands have a gap of 3.15 eV, against a gap of 2.50 eV in r²SCAN with spin–orbit coupling.", "Within 0.3 eV of their top, the valence bands have maxima at a point near k = (0.6, 0, −0.38) (2 valleys) and at the zone-boundary point k = (1, 0, −0.5) (one valley, 0.20 eV lower). Here k is in the reciprocal axes of the conventional cell. Valleys with a barrier of under 15 meV between them count as one.", "The highest power factor is sought among the dopings of 10¹⁷ to 10²¹ per cm³ that give the coefficient the carriers' own sign, and leave the Fermi level within 0.5 eV of the gap. At 900 K it is still rising at one of those limits.", "The remaining notes are on the crystal's structure and ground state.", "The crystal's relaxation began in space group C2/m with 14 atoms in the primitive cell, and ended within 0.03 Å of a smaller cell in that group.", "Another structure of this formula, one built by analogy with a form of MgSb₂O₄, in space group P4_2/mbc, lies 39 meV per atom below the crystal.", "Without spin–orbit coupling, a wide gap in r²SCAN of an oxide of Bi is typically within about 10% of the measured edge of absorption."]}, "run_times": {"this_property": ["r²SCAN+SOC single point with band energies, 5 runs (7 atoms, 108 k-points): from 6 s (bands at 20 k-points) to 16 s (bands at 201 k-points) on 16 vCPUs (AMD EPYC), summing to 48 s.", "Gaussian-process model of a hybrid's correction to the bands, 3 runs: 1 s each on 4 vCPUs (Intel Xeon), summing to 3 s.", "HSE06+SOC single point with band energies, 2 runs (7 atoms, 60 k-points, light settings): 32 s (bands at 25 k-points) and 37 s (bands at 20 k-points) on 16 vCPUs (AMD EPYC).", "BoltzTraP2, band interpolation and Boltzmann transport (7 atoms, 4 bands, 363 irreducible k-points): 8 s on 4 vCPUs (Intel Xeon).", "BoltzTraP2, band interpolation and search for valleys (7 atoms, 4 bands, 363 irreducible k-points): 6 s on 4 vCPUs (Intel Xeon).", "Together these used 32 vCPU-minutes."]}}